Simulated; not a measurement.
{"subject": "BAs with Be on 1.56% of the B sites (5.7×10²⁰ cm⁻³)", "series": ["Dopants on 1.56% of the B sites of BAs (5.7×10²⁰ cm⁻³)", "Be on B in BAs"], "host": {"name": "BAs", "space_group": "F-43m", "conventional_vectors_ang": {"a": [4.784, 0.0, 0.0], "b": [0.0, 4.784, 0.0], "c": [0.0, 0.0, 4.784]}, "about": "Its lattice was relaxed beforehand in our DFT code, with r²SCAN.", "conduction_edge_at": "0.80 of the way from Γ to X", "valence_edge_at": "Γ"}, "cell": {"about": "One neutral dopant in a periodic cell with the undoped lattice, so the dopants form an ordered array, all of them substitutional, with no pairs, clusters or compensating defects. It doesn't show whether so much can be dissolved, or how much of it would be active in a real sample. In particular, one neutral dopant can't form a negative DX centre by taking another's electron.", "formula": "B63As64Be", "nearest_dopants_apart_ang": 13.5, "vectors_ang": [[0.0, 9.569, 9.569], [9.569, 0.0, 9.569], [9.569, 9.569, 0.0]]}, "structure": {"method": "r²SCAN in VASP 6.6.1 (our patched build), on a k-mesh of 3×3×3, through Γ, with our own optimiser. PBEsol first relaxed 6 starts with no symmetry in a cell of 64 atoms: the dopant on its site, with its neighbours moved out or in, with a bond broken in either of two ways, and shaken. r²SCAN then relaxed the lowest few there, each with the symmetry that it nearly had, and the best once more with no symmetry and a bond stretched. The lowest, and up to three others that might be lower at this concentration, were then relaxed in this cell. A form with less symmetry is taken only if it's lower by about 0.03 eV. In r²SCAN, a dopant whose valence differs from the replaced atom's began with a moment, and unless one is given lost it, or was lower without it. A hybrid's own relaxation, which wasn't run, might trap a carrier that this leaves free.", "site": "B site, beside 4 As", "point_group": "-43m", "keeps_the_site's_symmetry": true, "dopant's_move_ang": 0.0, "bonds_ang": ["As 2.129", "As 2.129", "As 2.129", "As 2.129"], "the_replaced_atom's_bonds_ang": ["As 2.072", "As 2.072", "As 2.072", "As 2.072"], "atoms_near_the_dopant_ang": ["Be 0.000 0.000 0.000", "As 1.229 -1.229 -1.229", "As -1.229 -1.229 1.229", "As 1.229 1.229 1.229", "As -1.229 1.229 -1.229", "B 2.404 2.404 0.015", "B -2.404 -2.404 0.015", "B 2.404 0.015 2.404", "B -0.015 -2.404 2.404", "B -2.404 0.015 -2.404", "B -0.015 2.404 -2.404", "B 0.015 2.404 2.404", "B -2.404 -0.015 2.404", "B -2.404 2.404 -0.015", "B 0.015 -2.404 -2.404", "B 2.404 -0.015 -2.404", "B 2.404 -2.404 -0.015", "As -1.194 1.194 3.583", "As -3.583 1.194 1.194", "As -1.194 3.583 1.194", "As -1.194 -3.583 -1.194", "As 3.583 1.194 -1.194", "As 1.194 -3.583 1.194", "As 3.583 -1.194 1.194", "As -1.194 -1.194 -3.583", "As 1.194 1.194 -3.583", "As 1.194 -1.194 3.583", "As -3.583 -1.194 -1.194", "As 1.194 3.583 -1.194"]}, "lattice_strain": {"method": "r²SCAN in VASP 6.6.1 (our patched build): the doped cell's stress, less the undoped cell's and corrected for the plane waves' cutoff and the forces left on its atoms, over the host's stiffness. This is the strain that would free the cell, to first order, averaged over the dopant's orientations. It includes the free carriers' own effect. The bands below are at the undoped lattice, and the gap's further change is the undoped host's under this strain, in r²SCAN.", "known_error": "Against measured lattices, for 17 dopants in Si, Ge, diamond, GaAs, GaSb and two oxides, the median error in the strain over the dopants' density was 0.25 Å³, or 9%, with every sign right, which passed our check. In those oxides, Nb's in SrTiO₃ was 1% too large, and Sn's in In₂O₃ 37% too small. It has no layered host.", "mean_linear_strain_percent": 0.103, "linear_strain_over_the_dopants'_density_ang3": 1.8, "gap's_further_change_eV": 0.003}, "bands": {"method": "Each method is a self-consistent run in VASP 6.6.1 (our patched build) on the structure above, with a Gaussian smearing of 0.08 eV and no spin–orbit coupling. Our own script unfolds its orbitals by projecting them on the host's Bloch states. A doped cell's band edge is where most of the weight of the host's edge state has gone, so the dopant's own states may lie in the gap beyond it. Where the dopant splits degenerate states, an edge or valley is the mean of those that fold onto one k-point of the cell. Changes are from the same cell with no dopant, and an edge's own shift is against the mean potential at the cores of the host's atoms beyond the dopant's neighbours. A share on an atom is that of the weight within all the atoms' spheres. Carriers count as free where over half of their orbital (or 35%, if that gives a whole number of them) lies on the host's few states nearest the edge, or nearly all on its nearest dozen, and the edge itself holds some. Two filled orbitals that share one such state evenly count as one. The plane waves reach 330 eV, with the PAW files As_GW, B_GW and Be_GW. The undoped host's Fermi surface for that many carriers comes from fine k-meshes of its primitive cell, in the same method, at 0 K, and gives the rigid bands' values. The unfolded band's shift and slope at 4 pairs of k-points then give the values with the dopant, and those with the same carriers in a uniform background in its place. Those points lie away from the array's Bragg planes, on HSE06's surface for the nearest of 0.5, 1, 2 or 3 carriers in the cell. An ordered array also slows an orbital just by mixing in the host's states that it folds nearby, as a random alloy wouldn't. So the slope is divided by that which the same mixture of up to 14 of the nearest would have in the rigid bands. The Fermi level and the edges keep the array's repulsion between those states, except among nearly level ones, whose mean is taken. The optical mass is ne²/ε₀ωp², with ωp unscreened, so a measured plasma edge lies lower by about √ε∞. It has no enhancement by phonons. None of these functionals has the carriers' dynamical screening, which narrows a real doped crystal's gap, and only the hybrid has part of their exchange. The array folds host states near the valence edge onto each other, and the dopant's self-consistent potential mixes them. The scattering potential is the root-mean-square matrix element between those that first become nearly level, about 0.35 eV from the edge and 0.57 Å⁻¹ apart, times the cell's volume. Where a second band is nearly level at the same wavevector, the mean includes the element with it too, which may be zero by symmetry. In the Born approximation the rate of scattering between them goes as its square. It isn't a mobility, and says nothing of scattering between other states. It's left out where the dopant mixes them strongly with further levels.", "known_error": "The masses missed our check against measured plasma energies: for 10 pairs of host and dopant, HSE06's median error was 32%, and the meta-GGAs' 19 to 34%. In HSE06, Mo in In₂O₃ got no mass, and counts as a miss. P in Ge was within 1%, Sn in In₂O₃ about 10% too light, C in GaAs 45% too heavy, and Nb in SrTiO₃ 65% too light. Two labs' masses for Al in ZnO themselves differ by a factor of 1.8. The rise of the absorption edge, or of the Fermi level over the valence edge, missed our check: for 10 donors in oxides and GaN, HSE06's was always above the measured one, by a median of 0.24 eV, or 82%, and the meta-GGAs' by 0.23 to 0.29 eV. It had the right order in 39 of the 41 pairs of one lab's samples that differ by over 0.05 eV. The gap's narrowing by carriers missed our check: for Si in β-Ga₂O₃ and Zn in GaAs, HSE06 gave only about 12% of that inferred from measurements, and the meta-GGAs about 5%. In our tests on F in ZnO and Al in Si, a cutoff of 620 eV with finer grids moved the meta-GGAs' change of gap, Fermi level and mass by at most 1%. For Al in 54 atoms of Si, a finer k-mesh moved HSE06's by 3%, 1% and under 1%. The array's shape matters. For 147 dopants in two shapes of cell, scaled to one concentration, r²SCAN's change of gap differed by a median of 0.012 eV (28% of it), and for one in ten by over 0.04 eV, or more than its own size. Between two shapes of cell, for 120 donors and acceptors in r²SCAN, the dopant's effect on the Fermi level differed by a median of 0.006 eV (2% of its depth), and for one in ten by over 0.04 eV (9%). Its effect on the mass differed by under 4% of the mass for nine in ten.", "HSE06, a screened hybrid": {"k_mesh": "2×2×2, through Γ", "spin": "It was run without spin.", "outcome": "Each dopant gives 1 free hole to the host's valence band, or 5.7×10²⁰ cm⁻³.", "undoped_gap_eV": 1.821, "gap_change_eV": -0.068, "conduction_edge": {"shift_eV": 0.039, "weight_kept_percent": 99, "on_the_dopant_percent": 0.4}, "valence_edge": {"shift_eV": 0.107, "weight_kept_percent": 96, "on_the_dopant_percent": 1.6}, "free_holes": {"with_the_dopant": {"fermi_level_below_the_valence_edge_eV": 0.247, "fermi_level_below_the_conduction_edge_eV": 2.0, "optical_mass_in_electron_masses": 0.333, "unscreened_plasma_energy_eV": 1.54}, "undoped_in_a_uniform_background": {"gap_change_eV": -0.012, "fermi_level_below_the_valence_edge_eV": 0.253, "optical_mass_in_electron_masses": 0.325, "unscreened_plasma_energy_eV": 1.55}, "undoped_with_rigid_bands": {"fermi_level_below_the_valence_edge_eV": 0.248, "optical_mass_in_electron_masses": 0.328, "unscreened_plasma_energy_eV": 1.55, "states_at_the_fermi_level_per_eV_cm3": 3.6e+21}}, "band_at_the_fermi_surface": {"slope_over_the_undoped_band's": 0.99, "at_each_pair_of_k_points": [1.0, 0.98, 0.98, 0.98], "with_only_the_seven_nearest_put_down_to_the_array": 0.99, "with_the_array's_own_slowing": 0.96, "weight_kept_percent": 94, "on_the_dopant_percent": 1.9, "mostly_in_its_shell": "p", "on_the_replaced_atom_when_undoped_percent": 0.7}, "scattering_potential_for_holes_eV_ang3": 33.0}, "r²SCAN, a meta-GGA": {"k_mesh": "6×6×6, through Γ", "spin": "It was run without spin.", "outcome": "Each dopant gives 1 free hole to the host's valence band, or 5.7×10²⁰ cm⁻³.", "undoped_gap_eV": 1.364, "gap_change_eV": -0.043, "conduction_edge": {"shift_eV": 0.039, "weight_kept_percent": 99, "on_the_dopant_percent": 0.4}, "valence_edge": {"shift_eV": 0.083, "weight_kept_percent": 96, "on_the_dopant_percent": 1.6}, "free_holes": {"with_the_dopant": {"fermi_level_below_the_valence_edge_eV": 0.246, "fermi_level_below_the_conduction_edge_eV": 1.567, "optical_mass_in_electron_masses": 0.328, "unscreened_plasma_energy_eV": 1.55}, "undoped_in_a_uniform_background": {"gap_change_eV": 0.009, "fermi_level_below_the_valence_edge_eV": 0.252, "optical_mass_in_electron_masses": 0.321, "unscreened_plasma_energy_eV": 1.57}, "undoped_with_rigid_bands": {"fermi_level_below_the_valence_edge_eV": 0.252, "optical_mass_in_electron_masses": 0.321, "unscreened_plasma_energy_eV": 1.57, "states_at_the_fermi_level_per_eV_cm3": 3.5e+21}, "rigid_bands'_change_with_spin_orbit_coupling": {"fermi_level's_depth_eV": 0.062, "optical_mass_percent": 15}}, "band_at_the_fermi_surface": {"slope_over_the_undoped_band's": 0.98, "at_each_pair_of_k_points": [0.98, 0.97, 0.98, 0.98], "with_only_the_seven_nearest_put_down_to_the_array": 0.98, "with_the_array's_own_slowing": 0.95, "weight_kept_percent": 94, "on_the_dopant_percent": 1.9, "mostly_in_its_shell": "p", "on_the_replaced_atom_when_undoped_percent": 0.7}, "scattering_potential_for_holes_eV_ang3": 31.0}, "TASK, a meta-GGA made for band gaps": {"k_mesh": "6×6×6, through Γ", "spin": "It was run without spin.", "outcome": "Each dopant gives 1 free hole to the host's valence band, or 5.7×10²⁰ cm⁻³.", "undoped_gap_eV": 1.574, "gap_change_eV": -0.043, "conduction_edge": {"shift_eV": 0.041, "weight_kept_percent": 99, "on_the_dopant_percent": 0.3}, "valence_edge": {"shift_eV": 0.084, "weight_kept_percent": 97, "on_the_dopant_percent": 1.3}, "free_holes": {"with_the_dopant": {"fermi_level_below_the_valence_edge_eV": 0.278, "fermi_level_below_the_conduction_edge_eV": 1.81, "optical_mass_in_electron_masses": 0.292, "unscreened_plasma_energy_eV": 1.64}, "undoped_in_a_uniform_background": {"gap_change_eV": 0.01, "fermi_level_below_the_valence_edge_eV": 0.285, "optical_mass_in_electron_masses": 0.286, "unscreened_plasma_energy_eV": 1.66}, "undoped_with_rigid_bands": {"fermi_level_below_the_valence_edge_eV": 0.285, "optical_mass_in_electron_masses": 0.286, "unscreened_plasma_energy_eV": 1.66, "states_at_the_fermi_level_per_eV_cm3": 3.1e+21}}, "band_at_the_fermi_surface": {"slope_over_the_undoped_band's": 0.98, "at_each_pair_of_k_points": [0.98, 0.98, 0.98, 0.98], "with_only_the_seven_nearest_put_down_to_the_array": 0.98, "with_the_array's_own_slowing": 0.96, "weight_kept_percent": 95, "on_the_dopant_percent": 1.6, "mostly_in_its_shell": "p", "on_the_replaced_atom_when_undoped_percent": 0.7}, "scattering_potential_for_holes_eV_ang3": 31.0}, "LAK, a meta-GGA made for gaps and bonding": {"k_mesh": "6×6×6, through Γ", "spin": "It was run without spin.", "outcome": "Each dopant gives 1 free hole to the host's valence band, or 5.7×10²⁰ cm⁻³.", "undoped_gap_eV": 1.714, "gap_change_eV": -0.05, "conduction_edge": {"shift_eV": 0.04, "weight_kept_percent": 99, "on_the_dopant_percent": 0.4}, "valence_edge": {"shift_eV": 0.09, "weight_kept_percent": 96, "on_the_dopant_percent": 1.8}, "free_holes": {"with_the_dopant": {"fermi_level_below_the_valence_edge_eV": 0.242, "fermi_level_below_the_conduction_edge_eV": 1.906, "optical_mass_in_electron_masses": 0.341, "unscreened_plasma_energy_eV": 1.52}, "undoped_in_a_uniform_background": {"gap_change_eV": 0.009, "fermi_level_below_the_valence_edge_eV": 0.249, "optical_mass_in_electron_masses": 0.332, "unscreened_plasma_energy_eV": 1.54}, "undoped_with_rigid_bands": {"fermi_level_below_the_valence_edge_eV": 0.249, "optical_mass_in_electron_masses": 0.331, "unscreened_plasma_energy_eV": 1.54, "states_at_the_fermi_level_per_eV_cm3": 3.6e+21}}, "band_at_the_fermi_surface": {"slope_over_the_undoped_band's": 0.97, "at_each_pair_of_k_points": [0.98, 0.97, 0.97, 0.97], "with_only_the_seven_nearest_put_down_to_the_array": 0.98, "with_the_array's_own_slowing": 0.94, "weight_kept_percent": 93, "on_the_dopant_percent": 2.2, "mostly_in_its_shell": "p", "on_the_replaced_atom_when_undoped_percent": 0.7}, "scattering_potential_for_holes_eV_ang3": 33.0}, "agreement": "The methods agree on the number of free carriers. At the undoped lattice the gap narrows in HSE06, r²SCAN, TASK and LAK. Against the rigid bands', the optical mass changes by no more than 8% in HSE06, r²SCAN, TASK and LAK."}, "run_times": ["PBEsol relaxation of a doped cell in VASP, 6 runs (64 atoms): 118 to 308 s each on 8 vCPUs (AMD EPYC, Intel Xeon).", "r²SCAN relaxation of a doped cell in VASP, 2 runs (64 to 128 atoms): 253 to 396 s each on 16 vCPUs (AMD EPYC).", "r²SCAN relaxation of a doped cell in VASP (64 atoms): 755 s on 32 vCPUs (Intel Xeon).", "r²SCAN bands of the doped cell in VASP (128 atoms): 1,681 s on 32 vCPUs (AMD EPYC).", "r²SCAN stress of the doped cell in VASP (128 atoms): 1,593 s on 32 vCPUs (AMD EPYC).", "r²SCAN stress of the undoped cell in VASP (128 atoms): 1,725 s on 32 vCPUs (AMD EPYC).", "r²SCAN bands of the undoped cell in VASP (128 atoms): 1,465 s on 32 vCPUs (AMD EPYC).", "r²SCAN bands of the undoped cell with carriers in a uniform background in VASP (128 atoms): 1,785 s on 32 vCPUs (Intel Xeon).", "TASK bands of the doped cell in VASP (128 atoms): 1,131 s on 32 vCPUs (Intel Xeon).", "TASK bands of the undoped cell in VASP (128 atoms): 1,480 s on 32 vCPUs (Intel Xeon).", "TASK bands of the undoped cell with carriers in a uniform background in VASP (128 atoms): 1,208 s on 32 vCPUs (AMD EPYC).", "LAK bands of the doped cell in VASP (128 atoms): 1,068 s on 32 vCPUs (AMD EPYC).", "LAK bands of the undoped cell in VASP (128 atoms): 1,984 s on 32 vCPUs (AMD EPYC).", "LAK bands of the undoped cell with carriers in a uniform background in VASP (128 atoms): 1,472 s on 32 vCPUs (AMD EPYC).", "HSE06 bands of the doped cell in VASP (128 atoms): 6,546 s on 32 vCPUs (Intel Xeon).", "HSE06 bands of the undoped cell in VASP (128 atoms): 10,443 s on 32 vCPUs (Intel Xeon).", "HSE06 bands of the undoped cell with carriers in a uniform background in VASP (128 atoms): 9,303 s on 32 vCPUs (AMD EPYC)."]}